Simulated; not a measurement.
{"series": "A molecule breaks one of a surface atom's bonds (the etchant: HF; the proton's relay: H₂O; the surface: Si(100)-(2×1), with one OH and one H on each dimer, and every OH on the same side of the row; the site: 1; the atom's end groups: (OH); the atom's bonds to the solid: 3; the kind of bond: one to the solid)", "what_changes": "the bond", "about": "These values are gathered from the members' own records, and the series may have further members that aren't given here. A pair of members is compared in the methods that have both. The methods disagree on it if two put it in opposite orders, each by more than any stated margin, and it's otherwise too close to tell if one is within that margin. Signs are counted likewise. A percentage is null where the mean size is within the margin. Agreement between methods doesn't show that they're right.", "quantities": [{"quantity": "the adsorption energy, in eV", "methods_and_checks": ["Plane-wave PAW DFT on slabs in the DFT code, with no zero-point terms. A learned potential proposed the structures, r²SCAN+rVV10 converged them, and any other method is a single point on those. Where 17 saddles from the same search were set against experiments, mostly for small molecules on silicon and metals, r²SCAN+rVV10's energy from the gas was off by 0.38 eV on average (70% of their mean size), and too low in 16. Against seven measured activation energies of eliminations from silanes, halodisilanes and germanes in the gas, r²SCAN+rVV10 with zero-point terms was off by 0.18 eV on average (8%), and missed our mark on the changes between like reactions (0.28 eV off, or about 100% of their mean size). On those molecules ωB97M-V (7%) and CCSD(T) (5%) met our marks. The highest step of one atom's removal didn't predict the measured activation energies of eight whole etches of Si and SiO₂, and missed our mark. Three of those, all by halogens or their atoms, had a stage for which no path to a stable product was found, and the other five were off by 0.8 eV on average (about 80%). RPBE has no dispersion term, so can put a state that dispersion binds, as it does a large adsorbed molecule, far too high. The methods' agreement is therefore also counted without it."], "members": [{"member": "to *Si (a back bond)", "r²SCAN+rVV10": -1.48, "HSE06-D3(BJ)": -1.37, "rev-vdW-DF2": -1.39, "RPBE": -0.67, "ωB97M-V": -1.31}, {"member": "to *SiH (a dimer bond)", "r²SCAN+rVV10": -1.49, "HSE06-D3(BJ)": -1.41, "rev-vdW-DF2": -1.41, "RPBE": -0.72, "ωB97M-V": -1.37}], "agreement": {"margin": 0.03, "all methods but RPBE": {"on_each_member's_sign": {"agree": 2, "disagree": 0}, "on_each_pair's_order": {"agree": 0, "disagree": 0, "too_close_to_tell": 1}}, "all methods": {"on_each_member's_sign": {"agree": 2, "disagree": 0}, "on_each_pair's_order": {"agree": 0, "disagree": 0, "too_close_to_tell": 1}}, "HSE06-D3(BJ) against r²SCAN+rVV10": {"on_each_member's_sign": {"agree": 2, "disagree": 0}, "on_each_pair's_order": {"agree": 0, "disagree": 0, "too_close_to_tell": 1}, "mean_difference": 0.095, "mean_absolute_difference_as_percent_of_the_mean_size": 6.4, "mean_absolute_difference_in_changes_between_members_as_percent_of_their_mean_size": null}, "rev-vdW-DF2 against r²SCAN+rVV10": {"on_each_member's_sign": {"agree": 2, "disagree": 0}, "on_each_pair's_order": {"agree": 0, "disagree": 0, "too_close_to_tell": 1}, "mean_difference": 0.085, "mean_absolute_difference_as_percent_of_the_mean_size": 5.7, "mean_absolute_difference_in_changes_between_members_as_percent_of_their_mean_size": null}, "ωB97M-V against r²SCAN+rVV10": {"on_each_member's_sign": {"agree": 2, "disagree": 0}, "on_each_pair's_order": {"agree": 0, "disagree": 0, "too_close_to_tell": 1}, "mean_difference": 0.145, "mean_absolute_difference_as_percent_of_the_mean_size": 9.8, "mean_absolute_difference_in_changes_between_members_as_percent_of_their_mean_size": null}, "RPBE against r²SCAN+rVV10": {"on_each_member's_sign": {"agree": 2, "disagree": 0}, "on_each_pair's_order": {"agree": 0, "disagree": 0, "too_close_to_tell": 1}, "mean_difference": 0.79, "mean_absolute_difference_as_percent_of_the_mean_size": 53.2, "mean_absolute_difference_in_changes_between_members_as_percent_of_their_mean_size": null}}}, {"quantity": "the reaction energy, in eV", "methods_and_checks": ["Plane-wave PAW DFT on slabs in the DFT code, with no zero-point terms. A learned potential proposed the structures, r²SCAN+rVV10 converged them, and any other method is a single point on those. Where 17 saddles from the same search were set against experiments, mostly for small molecules on silicon and metals, r²SCAN+rVV10's energy from the gas was off by 0.38 eV on average (70% of their mean size), and too low in 16. Against seven measured activation energies of eliminations from silanes, halodisilanes and germanes in the gas, r²SCAN+rVV10 with zero-point terms was off by 0.18 eV on average (8%), and missed our mark on the changes between like reactions (0.28 eV off, or about 100% of their mean size). On those molecules ωB97M-V (7%) and CCSD(T) (5%) met our marks. The highest step of one atom's removal didn't predict the measured activation energies of eight whole etches of Si and SiO₂, and missed our mark. Three of those, all by halogens or their atoms, had a stage for which no path to a stable product was found, and the other five were off by 0.8 eV on average (about 80%). RPBE has no dispersion term, so can put a state that dispersion binds, as it does a large adsorbed molecule, far too high. The methods' agreement is therefore also counted without it."], "members": [{"member": "to *Si (a back bond)", "note": "It's to the lowest product found. The path's own is -0.90 eV in r²SCAN+rVV10.", "r²SCAN+rVV10": -0.99, "HSE06-D3(BJ)": -0.75, "rev-vdW-DF2": -0.86, "RPBE": -0.37, "ωB97M-V": -1.01}, {"member": "to *SiH (a dimer bond)", "r²SCAN+rVV10": -1.52, "HSE06-D3(BJ)": -1.31, "rev-vdW-DF2": -1.35, "RPBE": -0.83, "ωB97M-V": -1.58}], "agreement": {"margin": 0.03, "all methods but RPBE": {"on_each_member's_sign": {"agree": 2, "disagree": 0}, "on_each_pair's_order": {"agree": 1, "disagree": 0}}, "all methods": {"on_each_member's_sign": {"agree": 2, "disagree": 0}, "on_each_pair's_order": {"agree": 1, "disagree": 0}}, "HSE06-D3(BJ) against r²SCAN+rVV10": {"on_each_member's_sign": {"agree": 2, "disagree": 0}, "on_each_pair's_order": {"agree": 1, "disagree": 0}, "mean_difference": 0.225, "mean_absolute_difference_as_percent_of_the_mean_size": 17.9, "mean_absolute_difference_in_changes_between_members_as_percent_of_their_mean_size": 5.7}, "rev-vdW-DF2 against r²SCAN+rVV10": {"on_each_member's_sign": {"agree": 2, "disagree": 0}, "on_each_pair's_order": {"agree": 1, "disagree": 0}, "mean_difference": 0.15, "mean_absolute_difference_as_percent_of_the_mean_size": 12.0, "mean_absolute_difference_in_changes_between_members_as_percent_of_their_mean_size": 7.5}, "ωB97M-V against r²SCAN+rVV10": {"on_each_member's_sign": {"agree": 2, "disagree": 0}, "on_each_pair's_order": {"agree": 1, "disagree": 0}, "mean_difference": -0.04, "mean_absolute_difference_as_percent_of_the_mean_size": 3.2, "mean_absolute_difference_in_changes_between_members_as_percent_of_their_mean_size": 7.5}, "RPBE against r²SCAN+rVV10": {"on_each_member's_sign": {"agree": 2, "disagree": 0}, "on_each_pair's_order": {"agree": 1, "disagree": 0}, "mean_difference": 0.655, "mean_absolute_difference_as_percent_of_the_mean_size": 52.2, "mean_absolute_difference_in_changes_between_members_as_percent_of_their_mean_size": 13.2}}}]}